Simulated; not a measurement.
{"formula": "Ba4Pd", "space_group": "I4/mmm", "property": "Bader charges", "method": {"name": "r²SCAN+rVV10, with Bader's analysis of the density", "program": "our DFT code", "known_error": "In our tests on over 100 crystals, our DFT code's and VASP's mean charges of an element differed by 0.01 e in the median, and by about 0.3 e at most, in perchlorates, where our DFT code's match a calculation with all the electrons."}, "notes": ["Sites are numbered by element in the order of the structure's list, and are given only where an element's atoms differ by 0.05 e or more.", "A Bader charge is not an oxidation state: in a salt it's usually smaller, and in an alloy it also counts how the atoms share the space.", "Our own script averages the atoms' charges, and gives any maximum of the density on a bond between two like atoms of a non-metal or metalloid to those atoms.", "Electrons between the atoms, as in an electride, count as an atom's unless the density has a maximum there."], "caution": "The crystal's structure or ground state is in some doubt; see the notes after the results.", "values": {"mean_charges_e": {"Ba": 0.49, "Pd": -1.82}, "charges_of_unlike_sites_e": {"Ba1": 0.64, "Ba2": 0.34}, "mean_basin_volumes_Å3": {"Ba": 54.0, "Pd": 46.1}, "electrons_outside_the_atoms_per_formula_unit": 0.13}, "structure": {"cell": {"a": 6.372, "c": 13.081}, "sites": [["Ba", "4c", 0, 0.5, 0], ["Ba", "4e", 0, 0, 0.2375], ["Pd", "2a", 0, 0, 0]], "relaxed_in": "r²SCAN+rVV10", "starting_structure": "a calculated one from the Open Quantum Materials Database"}, "ground_state": {"method": "r²SCAN+rVV10", "program": "our DFT code", "energy_above_hull_meV_per_atom": 8, "magnetic_order": "none"}, "notes_on_the_results": {"notes": ["The density has maxima away from the nuclei, whose 0.13 electrons per formula unit belong to no atom.", "The remaining notes are on the crystal's structure and ground state.", "The crystal lies 8 meV per atom above another structure of this formula, one built by analogy with a form of PdCl₄, in space group C2/c."]}, "run_times": {"this_property": ["Our DFT code, r²SCAN+rVV10 single point with Bader charges (5 atoms, 392 k-points): 26 s on 4 vCPUs (AMD EPYC)."]}}